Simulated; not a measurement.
{"formula": "Hf10AuSn7", "space_group": "P-31m", "property": "relaxed structure and formation energy", "method": {"name": "r²SCAN", "program": "dft", "known_error": "On alloys and other crystals with few anions or none in our tests, it missed measured formation enthalpies by 0.05 eV per atom and volumes by 1.5% on average. Its competing phases and elements may have used any of our builds. Put on one zero, their energies agreed within 0.13 meV per atom in nine of ten, but about one magnetic run in fifty ended in another state."}, "notes": ["A learned potential took the relaxation's first steps, and DFT finished it. No distortion of lower symmetry was looked for, except any that an order of spins or orbitals brings, so the crystal may be unstable against one.", "The values with spin–orbit coupling rest on a further run, with no atom moved. All the others leave it out.", "The hull is built from a list of measured and predicted phases of these elements, in the same method. Most of those were relaxed by a learned potential and then loosely by DFT, which in a few left the potential's cell as it was.", "In our tests the cohesive energies of 22 transition metals missed by 0.4 eV per atom on average, and a compound carries its elements' errors in proportion.", "The states at the Fermi level are averaged over about 0.1 eV.", "A label such as Hf1 counts that element's sites, in the structure's order.", "The formation energy is relative to hcp Hf, fcc Au and grey Sn.", "Our list of phases has no other structure of this formula, so none was compared.", "r²SCAN puts grey tin, the reference for Sn, about 0.1 eV per atom too far below white tin, the metal (against the real difference in Mehl et al., arXiv:2010.07168). So a metal's formation energy can be about 0.1 eV too high for each Sn atom, as our fit to measured intermetallics also finds, with a wide scatter. That changes its energy above the hull only where elemental Sn is a competing phase."], "structure": {"cell": {"a": 8.688, "c": 5.868}, "sites": [["Hf", "2c", "1/3", "2/3", 0], ["Hf", "2d", "1/3", "2/3", 0.5], ["Hf", "6k", 0.2788, 0, 0.248], ["Au", "1a", 0, 0, 0], ["Sn", "1b", 0, 0, 0.5], ["Sn", "6k", 0.3852, 0, 0.7496]], "relaxed_in": "r²SCAN", "before_relaxation": {"source": "a guess, made by putting other elements into another crystal's structure, and relaxing or resizing it with learned potentials", "space_group": "P-31m", "cell": {"a": 8.684, "c": 5.842}, "sites": [["Hf", "2c", "1/3", "2/3", 0], ["Hf", "2d", "1/3", "2/3", 0.5], ["Hf", "6k", 0.2795, 0, 0.2486], ["Au", "1a", 0, 0, 0], ["Sn", "1b", 0, 0, 0.5], ["Sn", "6k", 0.3854, 0, 0.7499]]}}, "values": {"formation_energy_eV_per_atom": -0.462, "energy_above_hull_meV_per_atom": 0, "cohesive_energy_eV_per_atom": 5.45, "band_gap_eV": 0.0, "states_at_fermi_level_per_eV_per_atom": 0.55, "unenhanced_sommerfeld_coefficient_mJ_per_K2_per_mol_of_atoms": 1.29, "density_g_per_cm3": 12.18, "volume_Å3_per_atom": 21.31, "magnetic_order": "none", "formation_energy_with_spin_orbit_eV_per_atom": -0.467, "band_gap_with_spin_orbit_eV": 0.0, "states_at_fermi_level_with_spin_orbit_per_eV_per_atom": 0.56, "dimensions_of_bonding": 3, "is_polar": false, "nearest_neighbours_Å": {"Hf–Au": 2.83, "Hf–Sn": 2.84, "Hf–Hf": 2.93}, "neighbours": {"Hf1": "8 Hf (2 at 2.93 and 6 at 3.48 Å) and 6 Sn at 3.07 Å", "Hf2": "8 Hf (2 at 2.93 and 6 at 3.49 Å) and 6 Sn at 3.07 Å", "Hf3": "1 Au at 2.83 Å, 6 Sn at 2.84 to 3.09 Å and 8 Hf at 3.48 to 3.82 Å", "Au": "6 Hf at 2.83 Å and 2 Sn at 2.93 Å", "Sn1": "6 Hf at 2.84 Å and 2 Au at 2.93 Å", "Sn2": "9 Hf at 2.92 to 3.09 Å"}, "shortest_distances_of_other_pairs_Å": {"Sn–Sn": 3.54}, "lowest_mixture_of_other_formulas": [{"formula": "Hf5Sn4", "space_group": "P6_3/mcm", "share_of_atoms": 0.8, "formation_energy_eV_per_atom": -0.436, "structure_is_from": "the Materials Project"}, {"formula": "HfAu", "space_group": "P4/nmm", "share_of_atoms": 0.111, "formation_energy_eV_per_atom": -0.584, "structure_is_from": "the Materials Project"}, {"formula": "Hf5Sn3", "space_group": "P6_3/mcm", "share_of_atoms": 0.089, "formation_energy_eV_per_atom": -0.433, "structure_is_from": "the Materials Project"}], "energy_above_that_mixture_meV_per_atom": -9}, "notes_on_the_results": {"notes": ["The relaxed crystal is itself among the listed phases, one built by analogy with a form of Hf₁₀CuSn₇.", "No lower state came from starting with parallel or opposed spins. The first, coarse run had moments, which died in the relaxation."]}, "run_times": {"relaxation_and_ground_state": ["The learned potential PET-MAD, first guess at the structure, which DFT may not use (18 atoms): 11 s on 4 vCPUs (AMD EPYC).", "r²SCAN single point, 2 runs (18 atoms): 20 s (96 k-points, light settings) and 34 s (36 k-points, spin-polarised) on 4 vCPUs (Intel Xeon).", "r²SCAN single point, 8 runs: from 15 s (18 atoms, 96 k-points, spin-polarised, light settings) to 77 s (36 atoms, 48 k-points, spin-polarised, light settings) on 16 vCPUs, summing to 4.7 min.", "r²SCAN relaxation, 2 runs (18 atoms, 175 k-points, spin-polarised, 4 steps): 54 to 58 s each on 16 vCPUs (Intel Xeon).", "r²SCAN single point with band energies (18 atoms, 175 k-points, bands at 90 k-points): 28 s on 16 vCPUs (Intel Xeon).", "r²SCAN single point with density of states (18 atoms, 80 k-points, 640-point k-mesh for the density of states): 24 s on 16 vCPUs (Intel Xeon).", "r²SCAN+SOC single point with density of states (18 atoms, 80 k-points, 640-point k-mesh for the density of states): 2.7 min on 16 vCPUs (Intel Xeon).", "Together these used 2.8 vCPU-hours."]}}